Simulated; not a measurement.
{"step": "NiCl2* → NiCl* + Cl*", "covered_by": "N(CH3)2*, 4 in the cell, or 3.8 a nm²", "face": "δ-Ni₂Si(100)", "about": "Part of a network of reactions for the thermal atomic layer deposition of Ni2Si on itself. The slab was cut from the crystal at rev-vdW-DF2's lattice (a = 5.016, b = 3.715, c = 7.040 Å), and is 6.9 Å thick, with its lowest 44% of atoms held and Ni outermost. In rev-vdW-DF2 it had the lowest surface energy, by only 1 to 3%, of 57 endings of 9 low-index faces that aren't polar, each in its smallest cell, at chemical potentials midway between those of the film's equilibria with its two neighbouring solids. In rev-vdW-DF2's tests of this slab with Cl, CO and an adatom, a finer k-mesh than the energies' moved an energy of adsorption by up to 0.007 eV (0.5%), a wider cell (where the site was the same) by 0.009 eV (0.7%), and more held layers by 0.07 eV (5.0%), where the percentages are of those energies' mean size. The film is taken to be this form of the crystal, though it may grow in another, or be amorphous.", "method": "Plane-wave PAW DFT in our DFT code. rev-vdW-DF2 made the structures and vibrations, from starts that learned potentials proposed, and r²SCAN+rVV10, optB88-vdW and RPBE are single points on those structures. optB88-vdW is close kin to rev-vdW-DF2, so their agreement shows little. RPBE has no dispersion, so it binds large fragments too weakly, to the slab and to each other. A star marks what is adsorbed. Energies are electronic, with no zero-point energy unless they say so. PET-MAD ran with D3 dispersion. The slab is Ni48Si24, with its lowest 32 atoms held, in a cell of 1.05 nm² by 25 Å, with a dipole correction. Its k-mesh is 2×2 shifted for structures and 3×3 for energies, which are extrapolated from a Gaussian smearing of 0.2 eV. Each energy had a search for lower electronic states. rev-vdW-DF2's also tested for a magnet, and the other methods have spin only where it found one. In a bond or a structure the slab's atoms are marked (s) and the layer's (l), and z is from the slab's highest atom under the layer alone. Atoms count as bonded within 1.22 times the sum of their covalent radii plus 0.1 Å, and hollows of different stacking aren't told apart. Wavenumbers are with the slab held still, so by the reduced mass the stretch of a bond to one of its atoms is too low, by up to about half where that atom is much the lighter. The layer is held still too, so the stretch of a heavy atom's bond to one of its light atoms can be several times too low. The layer's copies are spectators, and whatever the equation names is added to them. Every structure has that same count, which stay whole on the slab but are arranged anew, and its energy is taken against the layer alone, as its own search arranged it, which needn't be the lowest way. What is added can squeeze the spectators into the rest of a small cell, which can cost more than on a wide face at this coverage. Only a metal atom that is added, bare or in a complex, may bond to spectators, and not if one of its ligands is their like. Any other bond to one counts as another species, and so as another step. Whether such a layer would form, or last at a process's temperature, isn't tested here. Each reactant and product is at its lowest found, in a cell of its own with the whole layer. But NiCl2* was sought by landing the free molecule, so a lower form may lie behind a barrier. A path may pass through such a form, and the values still count from the given one.", "the_layer_alone_in_rev-vdW-DF2": {"copies_by_their_bonds": {"N to 1 Ni and 1 Si": 2, "N to 2 Ni": 2}}, "search": "The learned potential PET-MAD began 18 scans and 40 guesses with the bonds half made, tried tops in 64 further arrangements of the spectators, and refined the lowest. DFT tried 3 of its lowest paths, and a lower one may exist. Moves between sites, of the spectators too, are taken to be faster than the step.", "known_errors": ["Against 15 barriers of small molecules on Ru, Rh, Ir and NiAl, derived from measurements (three are those of functionals that match molecular beams, one of them RPBE), the mean absolute error was 0.41 eV (46% of the mean size) in rev-vdW-DF2, 0.50 (55%) in r²SCAN+rVV10, 0.35 (39%) in optB88-vdW and 0.16 (18%) in RPBE. On average rev-vdW-DF2 put the 7 from the gas 0.56 eV (77%) too low, the 5 splittings on the surface 0.29 eV (31%) too low and the 3 recombinations 0.28 eV (22%) too high. In rev-vdW-DF2, 29 differences between them of over 0.2 eV (0.87 on average) were 58% off, and 86% had the right sign. So rev-vdW-DF2 missed our pass mark (0.2 eV and 25%, with differences under 50% off and 85% right in sign). RPBE met it. Trends between faces are barely tested. No measured case had a halogen, a precursor or a large ligand, or was on Mo or a silicide.", "In all 26 whole reactions that were checked against tabulated enthalpies (of metal halides, carbonyls and RuO₄), all four methods put the way from the gaseous precursor to the film too far uphill, by a mean 1.6 to 1.9 eV a molecule (47% to 57% of the mean size). Their spread doesn't show this error, and how it's shared among the steps is unknown.", "That check is of clean faces. Among spectators only two values were checked, water's binding among O on Ru and CO's barrier to burning among O on Rh (with 0.44 of a layer, against the measured 0.5), and the mean absolute error was 0.18 eV (20% of the mean size) in rev-vdW-DF2, 0.33 (37%) in r²SCAN+rVV10, 0.18 (21%) in optB88-vdW and 0.27 (30%) in RPBE. These are too few for a pass.", "A lower arrangement may exist. A fragment that is no step's reactant has seldom had such a start.", "Of 161 random states and tops on covered faces, a search twice as long from another seed found one lower by over 0.1 eV for 29 (18%), by 1.12 eV at most, and only a higher one for 25. It found one for 1 of the 2 that had none.", "In 14 random cases with no spin in the narrower cells, VASP's r²SCAN+rVV10 gave the saddles' heights over their two ends within 0.008 eV of this program's on average (1.0% of their mean size), and 0.04 eV at worst."], "outcome": "The top is a saddle that was converged on DFT's forces, with a negative curvature along its mode. DFT relaxations from its two sides gave the structures before and after it. Those could stop at 0.05 eV/Å, so either may be a shelf and no true minimum.", "top_above_the_reactants_eV": {"covered": {"rev-vdW-DF2": 0.11, "r²SCAN+rVV10": 0.12, "optB88-vdW": 0.08, "RPBE": 0.03, "range": "0.09 eV, of values near zero (0.04 eV without RPBE)"}, "clean": {"rev-vdW-DF2": 0.22, "r²SCAN+rVV10": 0.22, "optB88-vdW": 0.24, "RPBE": 0.22}}, "top_above_the_free_molecule_eV": {"covered": {"rev-vdW-DF2": -3.02, "r²SCAN+rVV10": -2.99, "optB88-vdW": -3.19, "RPBE": -1.07, "range": "2.12 eV, 83% of their mean size (0.20 eV without RPBE)", "signs": "agree"}, "clean": {"rev-vdW-DF2": -3.67, "r²SCAN+rVV10": -3.47, "optB88-vdW": -3.55, "RPBE": -2.52}}, "top_above_the_products_eV": {"covered": {"rev-vdW-DF2": 0.52, "r²SCAN+rVV10": 0.9, "optB88-vdW": 0.32, "RPBE": 0.64, "range": "0.58 eV, 97% of their mean size (0.58 eV without RPBE)"}, "clean": {"rev-vdW-DF2": 0.4, "r²SCAN+rVV10": 0.47, "optB88-vdW": 0.37, "RPBE": 0.34}}, "reaction_energy_eV": {"covered": {"rev-vdW-DF2": -0.42, "r²SCAN+rVV10": -0.77, "optB88-vdW": -0.24, "RPBE": -0.62, "range": "0.53 eV, 103% of their mean size (0.53 eV without RPBE)", "signs": "agree"}, "clean": {"rev-vdW-DF2": -0.18, "r²SCAN+rVV10": -0.25, "optB88-vdW": -0.13, "RPBE": -0.12}}, "rise_of_the_top_from_the_clean_face_eV": {"rev-vdW-DF2": 0.65, "r²SCAN+rVV10": 0.48, "optB88-vdW": 0.35, "RPBE": 1.45, "range": "1.10 eV, 150% of their mean size (0.30 eV without RPBE)", "signs": "agree"}, "entrance": "PET-MAD pressed the molecule through the layer onto the slab and lifted it off in several ways, and DFT relaxed only the highest point of the lowest one or two, with the height of its centre held and springs that keep its bonds from stretching far, which can raise it. A point whose layer then moved by over 0.8 Å is passed over, so the easiest way in may be lower. It lay 4.9 Å from the slab, and at -0.80 eV against the free molecule in rev-vdW-DF2. So no clear barrier over the gas was seen, but the potential may hide one further in. The layer moved by up to 0.3 Å in that relaxation, so a point further in may lie higher.", "rates": {"about": "By transition-state theory, at kT/h over the highest in free energy of the top and the two sides, with no tunnelling, diffusion or count of equivalent paths. Where two fragments meet, a constant is per site, and is to be multiplied by both coverages. The adsorbate's atoms vibrate harmonically on a rigid slab, with imaginary modes and those under 50 cm⁻¹ raised to that, which understates the entropy of what is loosely bound. They leave out the layer's own vibrations and the entropy of its arrangements.", "°C": [200, 300, 400], "forward": {"rev-vdW-DF2_zero_point_change_to_the_top_eV": -0.01, "rev-vdW-DF2_prefactor_over_the_top_at_300_°C_per_s": "6.6e+12", "log10_rate_constant_per_s": {"rev-vdW-DF2": [11.8, 12.0, 12.1], "r²SCAN+rVV10": [11.6, 11.9, 12.0], "optB88-vdW": [12.0, 12.2, 12.3], "RPBE": [12.6, 12.7, 12.7], "range": [1.0, 0.8, 0.7], "range_without_RPBE": [0.4, 0.3, 0.3]}}, "backward": {"rev-vdW-DF2_zero_point_change_to_the_top_eV": -0.03, "rev-vdW-DF2_prefactor_over_the_top_at_300_°C_per_s": "1.8e+13", "log10_rate_constant_per_s": {"rev-vdW-DF2": [7.9, 8.9, 9.6], "r²SCAN+rVV10": [4.0, 5.6, 6.8], "optB88-vdW": [10.1, 10.7, 11.1], "RPBE": [6.7, 7.8, 8.7], "range": [6.1, 5.1, 4.3], "range_without_RPBE": [6.1, 5.1, 4.3]}}, "from_the_gas": {"about": "Of an ideal gas that is trapped at every collision, and then either leaves or takes this step, on 15 sites a nm². It assumes a free way to where the path begins, which may be a ready hole in the layer, so the real chance may be orders of magnitude lower.", "collisions_per_site_and_s_at_10_Pa": [7100.0, 6400.0, 5900.0], "log10_chance_per_collision_if_the_way_in_is_free": {"rev-vdW-DF2": [0.0, 0.0, 0.0], "r²SCAN+rVV10": [0.0, 0.0, 0.0], "optB88-vdW": [0.0, 0.0, 0.0], "RPBE": [0.0, 0.0, 0.0], "range": [0.0, 0.0, 0.0], "range_without_RPBE": [0.0, 0.0, 0.0]}}}, "in_rev-vdW-DF2": {"apart": {"NiCl2*": "Ni to 2 Ni and 2 Si; Cl to 1 Ni; Cl to 2 Ni", "NiCl*": "Ni to 3 Ni and 1 Si; Cl to 1 Ni; Ni to a spectator's N", "Cl*": "Cl to 2 Ni"}, "along_the_path": {"before": {"eV_against_the_top_on_the_structures_mesh": -0.1, "parting_Ni1–Cl3_Å": 2.33, "bonded": "Ni to 2 Ni and 2 Si; Cl to 1 Ni; Cl to 2 Ni"}, "top": {"eV_against_the_top_on_the_structures_mesh": 0.0, "parting_Ni1–Cl3_Å": 2.75, "bonded": "Ni to 3 Ni and 2 Si; Cl to 2 Ni"}, "after": {"eV_against_the_top_on_the_structures_mesh": -0.11, "parting_Ni1–Cl3_Å": 3.54, "bonded": "Ni to 3 Ni and 3 Si; Cl to 2 Ni"}}, "at_the_top": {"bonds_to_the_slab_Å": {"Ni1–Si(s)": [2.25, 2.35], "Ni1–Ni(s)": [2.52, 2.59, 2.66], "Cl3–Ni(s)": [2.41, 2.43]}, "own_bonds_Å": {"Ni1–Cl2": 2.2}, "bader_charge_e": -1.0, "bader_charges_e": {"Ni1": 0.12, "Cl2": -0.57, "Cl3": -0.55}, "work_function_eV": {"the_layer_alone": 3.63, "with_it": 4.07}, "wavenumbers_cm-1": "37i 66 95 132 137 143 173 184 307", "to_the_nearest_spectators_Å": ["Cl2–H(l) 2.56", "Cl2–H(l) 2.58", "Cl2–H(l) 2.89"], "structure_Å": "Ni1 0.00 0.00 0.45; Cl2 0.31 -1.35 2.16; Cl3 1.33 2.08 1.65; Ni(s) -0.50 -0.45 -1.98; Ni(s) 1.09 1.41 -1.42; Si(s) 1.70 -0.79 -0.80; Si(s) -1.13 1.65 -0.79; Ni(s) -0.03 -2.45 -0.60; Ni(s) 2.96 1.08 0.16; Ni(s) 0.02 3.50 0.20; H(l) 2.23 -2.83 1.34; H(l) -2.04 -1.07 3.18; H(l) 0.31 -4.24 2.17"}}, "doubts": ["Some of these results are doubtful; see the notes after them."], "notes_on_the_results": {"doubts": ["NiCl2*, with the layer, moves an atom of the slab by about 0.8 Å, so it doesn't simply lie on the face as that was cut.", "Cl* has a moment in r²SCAN+rVV10 that differs from rev-vdW-DF2's by over 2 μB, so that energy may include the slab's own magnetism.", "The top, with the layer, moves an atom of the slab by about 0.94 Å, so it doesn't simply lie on the face as that was cut."]}, "run_times": ["a search for a fragment's layers with the learned potential PET-MAD (144 atoms): 4,009 s on 16 vCPUs (AMD EPYC).", "anneals by molecular dynamics, and relaxations with a learned potential, and not DFT (108 atoms): 67 s on one shared H100.", "relaxations with a learned potential, and not DFT (108 atoms): 2 s on one shared H100.", "rev-vdW-DF2 relaxation of a slab in our DFT code, 5 runs (108 atoms): 84 to 255 s each on 16 vCPUs (AMD EPYC, Intel Xeon).", "rev-vdW-DF2 single point on a slab in our DFT code, with a search for lower electronic states, 3 runs (108 to 111 atoms): 29 to 279 s each on 16 vCPUs (AMD EPYC).", "a search for a fragment's poses with the learned potential PET-MAD (75 atoms): 474 s on 16 vCPUs (AMD EPYC).", "a search for a step's saddles with the learned potential PET-MAD, 2 runs (75 to 111 atoms): 386 to 1,220 s each on 16 vCPUs (AMD EPYC).", "a search for a fragment's poses among spectators with the learned potential PET-MAD (111 atoms): 1,032 s on 16 vCPUs (Intel Xeon).", "rev-vdW-DF2 search for a saddle and its ends in our DFT code, with the learned potential PET-MAD choosing the steps (111 atoms): 1,835 s on 16 vCPUs (Intel Xeon).", "r²SCAN+rVV10 single point on a slab in our DFT code, with a search for lower electronic states, 2 runs (108 to 111 atoms): 175 to 259 s each on 16 vCPUs (AMD EPYC, Intel Xeon).", "optB88-vdW single point on a slab in our DFT code, with a search for lower electronic states, 2 runs (108 to 111 atoms): 49 to 84 s each on 16 vCPUs (AMD EPYC, Intel Xeon).", "RPBE single point on a slab in our DFT code, with a search for lower electronic states, 2 runs (108 to 111 atoms): 42 to 50 s each on 16 vCPUs (AMD EPYC).", "rev-vdW-DF2 force constants of an adsorbate by finite differences in our DFT code (111 atoms): 250 s on 16 vCPUs (AMD EPYC)."]}